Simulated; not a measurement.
{"formula": "Sc2PaMoO8", "space_group": "Cmmm", "property": "refractive index and optical absorption", "method": {"name": "r²SCAN by independent particles, moved to HSE06's gap, without excitons, local fields, phonons or spin–orbit coupling", "program": "dft", "known_error": "We have no test on magnets, and in our tests on 54 other crystals with direct gaps over 1.2 eV, it missed the refractive index measured below the gap by 3% on average."}, "notes": ["Spin–orbit coupling, which is left out, may change the gap and this spectrum.", "The onsets share the error of HSE06's gap. In our one test on a magnet of a 4d or 5d metal HSE06's gap was about 2 eV wider than the measured one, and in 44 magnetic insulators of 3d metals it missed by 0.7 eV on average.", "The remaining notes are on the crystal's structure and ground state.", "Few compounds of Pa have been made, so a missing competing phase is likelier than usual.", "r²SCAN can choose the wrong magnetic order, or give one to a crystal that really has none."], "caution": "Some of these results are doubtful; see the notes after them.", "values": {"refractive_index_at_long_wavelengths": 2.22, "electronic_permittivity": 4.91, "refractive_index_at_589_nm": 2.33, "refractive_index_at_589_nm_by_polarisation": {"along a": 2.39, "along b": 2.26, "along c": 2.34}, "birefringence_at_long_wavelengths": 0.163, "birefringence_at_589_nm": 0.142, "abbe_number": null, "onset_of_direct_absorption_at_1_per_μm_eV": 2.33, "onset_above_band_gap_eV": 0.25, "onset_of_direct_absorption_at_10_per_μm_eV": 3.76, "direct_absorption_at_589_nm_per_μm": 0, "efficiency_of_an_ideal_solar_cell_0.5_μm_thick_by_direct_absorption_percent": 11.1}, "structure": {"cell": {"a": 6.746, "b": 6.849, "c": 6.552}, "sites": [["Sc", "4k", 0, 0, 0.2562], ["Pa", "2b", 0.5, 0, 0], ["Mo", "2c", 0.5, 0, 0.5], ["O", "4g", 0.1882, 0, 0], ["O", "4h", 0.2177, 0, 0.5], ["O", "8n", 0, 0.3048, 0.2695]], "relaxed_in": "r²SCAN", "starting_structure": "a calculated one from the Alexandria database"}, "ground_state": {"method": "r²SCAN", "program": "dft", "energy_above_hull_meV_per_atom": 72, "magnetic_order": "antiferromagnetic"}, "notes_on_the_results": {"notes": ["Every transition is moved up by 1.30 eV, which makes the least direct gap 2.11 eV, as in HSE06. The band gap in HSE06 is 2.08 eV, and without phonons nothing is absorbed between the two.", "The transition across r²SCAN's least direct gap is forbidden or nearly so: its Kane energy 2|p|²/m is under 0.01 eV. No transition at that point up to 3.0 eV higher has a mean Kane energy of 1 eV.", "Some polarisation reaches 1 per μm at 2.32 eV, and each has done so by 3.68 eV. But they don't all reach it at once until 4.32 eV. By axis, it is first reached at 2.32 eV along a, 2.33 eV along b and 3.67 eV along c.", "Up to 9 eV, the mean ε₂, smoothed by 0.1 eV, has 5 peaks, of which the lowest in energy and the most prominent are 0.96 at 2.8 eV, 1.7 at 4.3 eV, 6.9 at 5.5 eV and 5.4 at 7.5 eV.", "The mean index rises by 0.0657 from 656 to 486 nm, for an Abbe number of 20.2, which doesn't count, since the crystal absorbs at or near those wavelengths.", "Sunlight (AM1.5G) offers 12.8 mA/cm² above the band gap of 2.08 eV, of which a film 500 nm thick on a mirror, with no reflection at its front, absorbs 6.8. With only the radiative loss of a perfect absorber with that gap, a film's efficiency would be 11.1%. That is as uncertain as the absorption near the edge.", "The shift exceeds the gap that it corrects, so the strength of the absorption near the edge is uncertain. Where that absorption is strong, the index is uncertain too, even at long wavelengths. In a magnet one shift for all transitions is crude, and those within an ion's own shell, which colour many such crystals, are missing. With Pa, spin–orbit coupling could lower the edge by anything from almost nothing to about 1.2 eV, and no value from this spectrum is corrected for that. If p, d or f levels of Pa form a band edge, spin–orbit coupling mixes them, which can brighten a weak or forbidden transition, though not one that parity forbids, and can shrink the spread between polarisations. r²SCAN misplaces the f levels of Pa, so the transitions from or to them are unreliable.", "The order of its spins splits polarisations that the given structure makes alike, so the spread of the onsets is unsure, and the birefringence may owe something to that order.", "The remaining notes are on the crystal's structure and ground state.", "Without a U, the gap in r²SCAN of a compound with moments on an open d shell can be several times too narrow."]}, "run_times": {"this_property": ["HSE06 single point with band energies (24 atoms, 30 k-points, bands at 6 k-points, spin-polarised): 4.5 min on 16 vCPUs (AMD EPYC).", "r²SCAN single point with independent-particle optics, 2 runs (24 atoms, 128 k-points, spin-polarised): 50 s (1 k-point for the optics, 85 empty bands) and 11 min (122 empty bands, k·p interpolation between the k-points) on 16 vCPUs.", "Together these used 4.3 vCPU-hours."]}}